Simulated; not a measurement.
{"formula": "SrMgGa3", "space_group": "Cmcm", "property": "optical response and colour of a metal", "method": {"name": "r²SCAN", "program": "dft", "known_error": "In our tests on 21 metals, its reflectance near 633 nm missed the measured one by 4 percentage points in the median, but by 19 to 28 in copper, TiN and AuAl₂, and in an earlier test by 38 in VN."}, "notes": ["The spectrum is that of independent particles, without local fields or spin–orbit coupling. The free electrons' damping isn't calculated, but taken as 0.1 eV. The transitions between bands are smeared by 0.1 eV, and their lifetimes, which would smooth peaks and dips, are left out.", "A reflectance is a flat surface's at normal incidence, and the colour is that of its mirror reflection in daylight. They and ε are means over polarisations. The film is free-standing and has that mean ε, and the sunlight is AM1.5G. The sphere is far smaller than the wavelength, and a value for a range is a mean over photon energy. The dip is the lowest clear local minimum from 390 to 750 nm, and its place is only rough.", "The lowest plasmon is taken as the first energy at which ε₁ rises through zero with an ε₂ under 2, or under 5 if that zero is sharp. The strongest peak of energy loss can lie far higher. Over 8 eV ε₁ often grazes zero, so the plasmon can be many eV wide, and another zero could have counted. Its energy hasn't been tested against measurement."], "values": {"unscreened_plasma_energy_of_free_electrons_eV": 4.13, "least_unscreened_plasma_energy_over_polarisations_eV": 2.94, "polarisation_of_plasmon_and_onset": "along c", "lowest_plasmon_eV": 12.24, "interband_onset_eV": null, "reflectance_percent": {"450 nm": 50, "550 nm": 47, "633 nm": 50, "650 nm": 51}, "permittivity_at_633_nm": {"ε1": 0.97, "ε2": 17}, "dip_in_reflectance": {"wavelength_nm": 500, "reflectance_percent": 45}, "interband_ε2": {"0.5 eV": 43, "0.75 eV": 23, "1 eV": 18, "1.25 eV": 14, "1.5 eV": 16, "2 eV": 17, "3 eV": 16, "5 eV": 5.1}, "colour_CIELAB": {"L*": 75, "a*": 4, "b*": -1, "C*": 4}, "sunlight_absorbed_by_an_opaque_piece_percent": 47, "daylight_through_a_10_nm_film_percent": 28, "width_of_hyperbolic_range_eV": 0.0, "absorption_of_a_small_sphere_in_water_um2_per_um3": {"400 to 700 nm": 14, "700 to 1350 nm": 7.6}, "mean_interband_ε2_from_800_to_2500_nm": 20}, "structure": {"cell": {"a": 4.496, "b": 24.446, "c": 4.256}, "sites": [["Sr", "4c", 0, 0.0781, 0.25], ["Mg", "4c", 0, 0.7947, 0.25], ["Ga", "4c", 0, 0.3708, 0.25], ["Ga", "4c", 0, 0.4744, 0.25], ["Ga", "4c", 0, 0.6833, 0.25]], "relaxed_in": "r²SCAN", "starting_structure": "a calculated one from the Alexandria database"}, "ground_state": {"method": "r²SCAN", "program": "dft", "energy_above_hull_meV_per_atom": 56, "magnetic_order": "none"}, "notes_on_the_results": {"notes": ["The free electrons' plasma energy is 4.13 eV (4.1 along a, 2.9 along b and 5.0 along c). The plasmon is given for light polarised along c, where the crystal conducts best. That polarisation's ε₁ first rises through zero at 1.45 eV, but with an ε₂ of 19 that is too damped to count as a plasmon. The lowest zero that is sharp, or has little loss, is the plasmon at 12.24 eV.", "Up to 8 eV, the mean ε₂ of the transitions between bands has a local peak of 20 at 1.7 eV. For light polarised along c, the ε₂ of the transitions between bands is already over 1 at 0.3 eV, the lowest energy that is looked at, so no onset is given. A clear window, in which it stays under 1 just above the plasmon, is looked for only where the plasmon lies under 5 eV.", "At 633 nm, by axis, ε is 5.1 + 15i along a, 0.97 + 17i along b and −3.2 + 20i along c. Depending on the polarisation, it reflects 44% along a, 50% along b and 57% along c, a contrast of 13 points.", "The absorption of a small sphere of it in water has no strong, clear peak between 0.5 and 5 eV, but rises to 91 μm² per μm³ by 5 eV. The sphere's plasmon needs ε₁ near −3.5 and a small ε₂.", "From 2.53 eV to 3.78 eV, ε₁ is negative for one polarisation and positive for another, and that is the widest of several such stretches. But to count as hyperbolic it has to be larger in size than ε₂ in both, and no such range is 0.05 eV wide. Within that stretch it comes nearest at 3.00 eV, where ε is 3.6 + 12i along a, −5.3 + 18i along b and −4.7 + 18i along c.", "The remaining notes are on the crystal's structure and ground state.", "The crystal lies 56 meV per atom above another structure of this formula, one built by analogy with a form of SrMgIn₃, in space group I-4m2."]}, "run_times": {"this_property": ["r²SCAN single point with independent-particle optics (10 atoms, 240 k-points, 60-point k-mesh for the optics, 138 bands, k·p interpolation between the k-points): 3.4 min on 4 vCPUs (Intel Xeon)."]}}